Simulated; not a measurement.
{"formula": "Na2MoO4", "space_group": "Fd-3m", "property": "the electronic and static permittivities, Born charges and optical vibrations at Γ", "method": {"name": "the dielectric response, starting from the crystal as relaxed in revPBE", "program": "our DFT code", "run_in": "revPBE", "as_run": ["Our DFT code calculated the response to a field and the vibrations at Γ by perturbation theory in revPBE, for the relaxed crystal."], "by_quantity": ["birefringence: revPBE, of the electrons alone, at long wavelengths; in size", "refractive index: revPBE, of the electrons alone, at long wavelengths"], "in_general": "Perturbation theory gives the electronic permittivity and, except in most magnets, the Born charges. Where it can't take the ground state's functional, another stands in. Harmonic vibrations give the ions' part. Against measurements, r²SCAN's electronic permittivity was typically 5% off (HSE06's 2%), at worst 31% high or 66% low, and the top frequency 3%. Across 120 crystals, r²SCAN's static permittivity was typically 4% off below 20, and 21% above. Our DFT code gives the electrons' response and force constants. A repeat uses VASP. Our own scripts take slopes where runs give only forces or Berry phases, impose symmetry and sum rules, find the modes, and apply Gonze and Lee's formulas."}, "notes": ["Our DFT code calculated the response to a field and the vibrations at Γ by perturbation theory in revPBE, for the relaxed crystal."], "structure": {"origin_choice": 2, "cell": {"a": 9.37}, "sites": [["Na", "16c", 0, 0, 0], ["Mo", "8b", 0.375, 0.375, 0.375], ["O", "32e", 0.2647, 0.2647, 0.2647]], "relaxed_in": "revPBE", "starting_structure": "a measured one from the Crystallography Open Database"}, "values": {"electronic_permittivity": 2.77, "static_permittivity": 7.6, "refractive_index": 1.665, "birefringence": 0, "lowest_optical_vibration_at_Γ_in_cm⁻¹": 102, "highest_vibration_at_Γ_without_the_longitudinal_shift_in_cm⁻¹": 864, "highest_vibration_at_Γ_with_the_longitudinal_shift_in_cm⁻¹": 868}, "notes_on_the_results": {"notes": ["Electronic permittivity ε∞, with the ions held: 2.77. Well below the gap and above the vibrations, the mean gives a refractive index of 1.665.", "Born charges in e, as means over directions: Na +1.28 (principal values +0.77, +1.54 and +1.54), Mo +3.13, O −1.43 (principal values −2.62, −0.83 and −0.83).", "Static permittivity, with the ions free and the cell held: 7.56. Of the 4.79 that the ions add to the mean, 2.80 comes from the vibration at 147 cm⁻¹ (kinetic energy 78% Na and 16% Mo), 1.13 from that at 189 cm⁻¹ (97% Na) and 0.51 from that at 793 cm⁻¹ (78% O and 22% Mo). The polar vibrations' mean frequency, weighted by what each adds and taken over inverse squares, is 170 cm⁻¹.", "Optical vibrations at Γ, without the longitudinal shift, in cm⁻¹: 102 (×3), 102 (×3), 147* (×3), 155 (×3), 166 (×2), 189* (×3), 204 (×3), 261, 294 (×2), 297* (×3), 356 (×2), 368 (×3), 775 (×3), 793* (×3), 858, 864. Those marked * are infrared-active. The lowest one's kinetic energy is 68% Mo and 32% O, and the highest one's 100% O. With the field that a long polar wave brings, the highest frequency in any direction is 868 cm⁻¹, and that vibration's kinetic energy is 79% O and 21% Mo."]}, "run_times": {"this_calculation": ["Our DFT code, revPBE DFPT Γ-point phonons, permittivity and Born charges with their ground state (14 atoms, 4×4×4 k-mesh): 48 s on 4 vCPUs (AMD EPYC)."]}}